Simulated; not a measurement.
{"formula": "Y2GeSi", "space_group": "P2_1/m", "property": "relaxed structure and formation energy", "method": {"name": "r²SCAN", "program": "dft", "known_error": "On alloys and other crystals with few anions or none in our tests, it missed measured formation enthalpies by 0.05 eV per atom and volumes by 1.5% on average. Its competing phases and elements may have used any of our builds. Put on one zero, their energies agreed within 0.13 meV per atom in nine of ten, but about one magnetic run in fifty ended in another state."}, "notes": ["A learned potential took the relaxation's first steps, and DFT finished it. No distortion of lower symmetry was looked for, except any that an order of spins or orbitals brings, so the crystal may be unstable against one.", "The hull is built from a list of measured and predicted phases of these elements, in the same method. Most of those were relaxed by a learned potential and then loosely by DFT, which in a few left the potential's cell as it was.", "In our tests the cohesive energies of 22 transition metals missed by 0.4 eV per atom on average, and a compound carries its elements' errors in proportion.", "The states at the Fermi level are averaged over about 0.1 eV.", "A label such as Y1 counts that element's sites, in the structure's order.", "The formation energy is relative to hcp Y (ferromagnetic in r²SCAN, unlike the real metal; the moments lower that metal by about 40 meV per Y atom), diamond Ge and diamond Si."], "values": {"formation_energy_eV_per_atom": -0.931, "energy_above_hull_meV_per_atom": 7, "cohesive_energy_eV_per_atom": 5.13, "band_gap_eV": 0.0, "states_at_fermi_level_per_eV_per_atom": 0.46, "unenhanced_sommerfeld_coefficient_mJ_per_K2_per_mol_of_atoms": 1.08, "density_g_per_cm3": 5.2, "volume_Å3_per_atom": 22.22, "magnetic_order": "none", "dimensions_of_bonding": 3, "is_polar": false, "nearest_neighbours_Å": {"Ge–Si": 2.59, "Y–Si": 2.95}, "neighbours": {"Y1": "3 Si (2 at 2.95 and 1 at 3.17 Å), 4 Ge (2 at 2.97, 1 at 2.99 and 1 at 3.16 Å) and 6 Y (2 at 3.54, 2 at 3.73 and 2 at 3.76 Å)", "Y2": "4 Si (2 at 2.96, 1 at 2.98 and 1 at 3.18 Å), 3 Ge (2 at 2.98 and 1 at 3.17 Å) and 6 Y (2 at 3.57, 2 at 3.70 and 2 at 3.73 Å)", "Ge": "2 Si at 2.59 Å (98° apart) and 7 Y at 2.97 to 3.17 Å", "Si": "2 Ge at 2.59 Å (98° apart) and 7 Y at 2.95 to 3.18 Å"}, "shortest_distances_of_other_pairs_Å": {"Ge–Ge": 3.9, "Si–Si": 3.9}, "lowest_mixture_of_other_formulas": [{"formula": "YGe", "space_group": "Cmcm", "share_of_atoms": 0.5, "formation_energy_eV_per_atom": -0.977, "structure_is_from": "the Materials Project"}, {"formula": "YSi", "space_group": "Cmcm", "share_of_atoms": 0.5, "formation_energy_eV_per_atom": -0.9, "structure_is_from": "the Materials Project"}], "energy_above_that_mixture_meV_per_atom": 7}, "structure": {"cell": {"a": 5.733, "b": 3.896, "c": 8.348, "beta": 107.61}, "sites": [["Y", "2e", 0.2065, 0.25, 0.4287], ["Y", "2e", 0.7124, 0.25, 0.9317], ["Ge", "2e", 0.6297, 0.25, 0.2903], ["Si", "2e", 0.1305, 0.25, 0.7899]], "relaxed_in": "r²SCAN", "before_relaxation": {"source": "a calculated one from the Alexandria database", "space_group": "P2_1/m", "cell": {"a": 5.743, "b": 3.909, "c": 8.351, "beta": 107.65}, "sites": [["Y", "2e", 0.2055, 0.25, 0.4282], ["Y", "2e", 0.7129, 0.25, 0.9322], ["Ge", "2e", 0.6286, 0.25, 0.2901], ["Si", "2e", 0.1294, 0.25, 0.7901]]}}, "notes_on_the_results": {"notes": ["Another structure of this formula, one built by analogy with a form of Tb₂GeSi, in space group Amm2, is level with the crystal, and has nearly the same volume.", "No lower state came from starting with parallel spins."]}, "run_times": {"relaxation_and_ground_state": ["The learned potential PET-MAD, first guess at the structure, which DFT may not use (8 atoms): 20 s on 4 vCPUs (AMD EPYC).", "r²SCAN single point, 4 runs (8 atoms): from 9 s (192 k-points, light settings) to 18 s (192 k-points, spin-polarised, light settings) on 4 vCPUs (AMD EPYC), summing to 59 s.", "r²SCAN single point (8 atoms, 490 k-points): 9 s on 16 vCPUs (AMD EPYC).", "r²SCAN relaxation (8 atoms, 240 k-points, 5 steps): 12 s on 16 vCPUs (AMD EPYC).", "r²SCAN single point with band energies (8 atoms, 240 k-points, bands at 326 k-points): 12 s on 16 vCPUs (AMD EPYC).", "Together these used 14 vCPU-minutes."]}}